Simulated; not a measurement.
{"series": "Core levels after a step on hydroxylated monoclinic ZrO₂(-111), with 4.5 bridging OH per nm²: Zr(NMe₂)₄ loses one NMe₂ after another, the first as it arrives from the gas", "what_changes": "the number of ligands already lost", "about": "These values are gathered from the members' own records, and the series may have further members that aren't given here. A pair of members is compared in the methods that have both. The methods disagree on it if two put it in opposite orders, each by more than any stated margin, and it's otherwise too close to tell if one is within that margin. Signs are counted likewise. A percentage is null where the mean size is within the margin. Agreement between methods doesn't show that they're right.", "quantities": [{"quantity": "Zr 3d5/2 binding energy from the clean face's vacuum level, in eV", "methods_and_checks": ["Plane-wave PAW DFT in VASP 6.6.1, as the difference of total energies with and without a core hole, corrected on a surface for the hole's periodic images. Each functional takes the same structure, which r²SCAN+rVV10 in our DFT code relaxed, mostly from a learned potential's proposal. Each element's binding energies are tied to one measured line, so the functionals' agreement on their size shows little, and it's their changes between members that test them. The runs have a frozen core, and on our test molecules r²SCAN's 2p shifts of Al, Si, P and S were on average 6 to 7% larger than all-electron PySCF's, by up to 0.6 eV, and some metals' were off by as large a share or more. A small shift whose initial- and final-state parts nearly cancel can be off by a larger one. A member with unlike atoms of an element gives the sort that its note names. Unless the quantity names an element, that atom can be of another element from one member to the next, as the one that binds comes first. Outside metals each face has its own zero, its vacuum level, so a change of binding energy between faces includes that of their potentials, and spectra wouldn't show it as it stands. Members can differ in their site and coverage, and their own records have the known errors."], "members": [{"member": "0", "note": "3d5/2 of Zr in C6H18N3Zr, bonded to 3 N, and to 2 O of the surface; its sort is unchecked against measurements", "r²SCAN": 185.26, "HSE06": 185.26, "PBEsol": 184.99}, {"member": "1", "note": "3d5/2 of Zr in C4H12N2Zr, bonded to 2 N, and to 3 O of the surface; its own record has a doubt; its sort is unchecked against measurements", "r²SCAN": 185.18, "HSE06": 185.16, "PBEsol": 184.91}, {"member": "2", "note": "3d5/2 of Zr in C2H6NZr, bonded to N, and to 4 O of the surface; its sort is unchecked against measurements", "r²SCAN": 184.98, "HSE06": 184.97, "PBEsol": 184.74}], "agreement": {"margin": 0.1, "all methods": {"on_each_member's_sign": {"agree": 3, "disagree": 0}, "on_each_pair's_order": {"agree": 2, "disagree": 0, "too_close_to_tell": 1}}, "HSE06 against r²SCAN": {"on_each_member's_sign": {"agree": 3, "disagree": 0}, "on_each_pair's_order": {"agree": 2, "disagree": 0, "too_close_to_tell": 1}, "mean_difference": -0.01, "mean_absolute_difference_as_percent_of_the_mean_size": 0.0, "mean_absolute_difference_in_changes_between_members_as_percent_of_their_mean_size": 7.1}, "PBEsol against r²SCAN": {"on_each_member's_sign": {"agree": 3, "disagree": 0}, "on_each_pair's_order": {"agree": 2, "disagree": 0, "too_close_to_tell": 1}, "mean_difference": -0.26, "mean_absolute_difference_as_percent_of_the_mean_size": 0.1, "mean_absolute_difference_in_changes_between_members_as_percent_of_their_mean_size": 10.7}}}, {"quantity": "N 1s binding energy from the clean face's vacuum level, in eV", "methods_and_checks": ["Plane-wave PAW DFT in VASP 6.6.1, as the difference of total energies with and without a core hole, corrected on a surface for the hole's periodic images. Each functional takes the same structure, which r²SCAN+rVV10 in our DFT code relaxed, mostly from a learned potential's proposal. Each element's binding energies are tied to one measured line, so the functionals' agreement on their size shows little, and it's their changes between members that test them. The runs have a frozen core, and on our test molecules r²SCAN's 2p shifts of Al, Si, P and S were on average 6 to 7% larger than all-electron PySCF's, by up to 0.6 eV, and some metals' were off by as large a share or more. A small shift whose initial- and final-state parts nearly cancel can be off by a larger one. A member with unlike atoms of an element gives the sort that its note names. Unless the quantity names an element, that atom can be of another element from one member to the next, as the one that binds comes first. Outside metals each face has its own zero, its vacuum level, so a change of binding energy between faces includes that of their potentials, and spectra wouldn't show it as it stands. Members can differ in their site and coverage, and their own records have the known errors."], "members": [{"member": "0", "note": "1s of N in C6H18N3Zr, bonded to 2 C and Zr, and to Zr of the surface; its sort is unchecked against measurements", "r²SCAN": 402.61, "HSE06": 402.7, "PBEsol": 402.78}, {"member": "1", "note": "1s of N in C4H12N2Zr, bonded to 2 C and Zr, and to Zr of the surface; its own record has a doubt; its sort is unchecked against measurements", "r²SCAN": 402.17, "HSE06": 402.25, "PBEsol": 402.37}, {"member": "2", "note": "1s of N in C2H6NZr, bonded to 2 C and Zr; its sort is unchecked against measurements", "r²SCAN": 401.96, "HSE06": 402.01, "PBEsol": 402.15}], "agreement": {"margin": 0.1, "all methods": {"on_each_member's_sign": {"agree": 3, "disagree": 0}, "on_each_pair's_order": {"agree": 3, "disagree": 0}}, "HSE06 against r²SCAN": {"on_each_member's_sign": {"agree": 3, "disagree": 0}, "on_each_pair's_order": {"agree": 3, "disagree": 0}, "mean_difference": 0.0733, "mean_absolute_difference_as_percent_of_the_mean_size": 0.0, "mean_absolute_difference_in_changes_between_members_as_percent_of_their_mean_size": 6.2}, "PBEsol against r²SCAN": {"on_each_member's_sign": {"agree": 3, "disagree": 0}, "on_each_pair's_order": {"agree": 3, "disagree": 0}, "mean_difference": 0.187, "mean_absolute_difference_as_percent_of_the_mean_size": 0.0, "mean_absolute_difference_in_changes_between_members_as_percent_of_their_mean_size": 4.6}}}, {"quantity": "C 1s binding energy from the clean face's vacuum level, in eV", "methods_and_checks": ["Plane-wave PAW DFT in VASP 6.6.1, as the difference of total energies with and without a core hole, corrected on a surface for the hole's periodic images. Each functional takes the same structure, which r²SCAN+rVV10 in our DFT code relaxed, mostly from a learned potential's proposal. Each element's binding energies are tied to one measured line, so the functionals' agreement on their size shows little, and it's their changes between members that test them. The runs have a frozen core, and on our test molecules r²SCAN's 2p shifts of Al, Si, P and S were on average 6 to 7% larger than all-electron PySCF's, by up to 0.6 eV, and some metals' were off by as large a share or more. A small shift whose initial- and final-state parts nearly cancel can be off by a larger one. A member with unlike atoms of an element gives the sort that its note names. Unless the quantity names an element, that atom can be of another element from one member to the next, as the one that binds comes first. Outside metals each face has its own zero, its vacuum level, so a change of binding energy between faces includes that of their potentials, and spectra wouldn't show it as it stands. Members can differ in their site and coverage, and their own records have the known errors."], "members": [{"member": "0", "note": "1s of C in C6H18N3Zr, bonded to 3 H and N; its sort is unchecked against measurements", "r²SCAN": 290.1, "HSE06": 290.13, "PBEsol": 290.05}, {"member": "1", "note": "1s of C in C4H12N2Zr, bonded to 3 H and N; its own record has a doubt; its sort is unchecked against measurements", "r²SCAN": 289.85, "HSE06": 289.87, "PBEsol": 289.81}, {"member": "2", "note": "1s of C in C2H6NZr, bonded to 3 H and N; its sort is unchecked against measurements", "r²SCAN": 290.03, "HSE06": 290.05, "PBEsol": 290.02}], "agreement": {"margin": 0.1, "all methods": {"on_each_member's_sign": {"agree": 3, "disagree": 0}, "on_each_pair's_order": {"agree": 2, "disagree": 0, "too_close_to_tell": 1}}, "HSE06 against r²SCAN": {"on_each_member's_sign": {"agree": 3, "disagree": 0}, "on_each_pair's_order": {"agree": 2, "disagree": 0, "too_close_to_tell": 1}, "mean_difference": 0.0233, "mean_absolute_difference_as_percent_of_the_mean_size": 0.0, "mean_absolute_difference_in_changes_between_members_as_percent_of_their_mean_size": 4.0}, "PBEsol against r²SCAN": {"on_each_member's_sign": {"agree": 3, "disagree": 0}, "on_each_pair's_order": {"agree": 2, "disagree": 0, "too_close_to_tell": 1}, "mean_difference": -0.0333, "mean_absolute_difference_as_percent_of_the_mean_size": 0.0, "mean_absolute_difference_in_changes_between_members_as_percent_of_their_mean_size": 16.0}}}, {"quantity": "shift from the substrate's own line, of a surface atom that the species has changed, in eV", "methods_and_checks": ["Plane-wave PAW DFT in VASP 6.6.1, as the difference of total energies with and without a core hole, corrected on a surface for the hole's periodic images. Each functional takes the same structure, which r²SCAN+rVV10 in our DFT code relaxed, mostly from a learned potential's proposal. Each element's binding energies are tied to one measured line, so the functionals' agreement on their size shows little, and it's their changes between members that test them. The runs have a frozen core, and on our test molecules r²SCAN's 2p shifts of Al, Si, P and S were on average 6 to 7% larger than all-electron PySCF's, by up to 0.6 eV, and some metals' were off by as large a share or more. A small shift whose initial- and final-state parts nearly cancel can be off by a larger one. A member with unlike atoms of an element gives the sort that its note names. Unless the quantity names an element, that atom can be of another element from one member to the next, as the one that binds comes first. Outside metals each face has its own zero, its vacuum level, so a change of binding energy between faces includes that of their potentials, and spectra wouldn't show it as it stands. Members can differ in their site and coverage, and their own records have the known errors."], "members": [{"member": "0", "note": "3d5/2 of surface Zr bonded to 6 O, and to N of the species; its sort is unchecked against measurements", "r²SCAN": -0.09, "HSE06": -0.07, "PBEsol": -0.09}, {"member": "1", "note": "1s of surface O bonded to Zr, and to Zr of the species; its own record has a doubt; its sort is unchecked against measurements", "r²SCAN": -0.93, "HSE06": -0.97, "PBEsol": -0.92}, {"member": "2", "note": "1s of surface O bonded to Zr, and to Zr of the species; its sort is unchecked against measurements", "r²SCAN": -0.86, "HSE06": -0.88, "PBEsol": -0.83}], "agreement": {"margin": 0.1, "all methods": {"on_each_member's_sign": {"agree": 2, "disagree": 0, "too_close_to_tell": 1}, "on_each_pair's_order": {"agree": 2, "disagree": 0, "too_close_to_tell": 1}}, "HSE06 against r²SCAN": {"on_each_member's_sign": {"agree": 2, "disagree": 0, "too_close_to_tell": 1}, "on_each_pair's_order": {"agree": 2, "disagree": 0, "too_close_to_tell": 1}, "mean_difference": -0.0133, "mean_absolute_difference_as_percent_of_the_mean_size": 4.3, "mean_absolute_difference_in_changes_between_members_as_percent_of_their_mean_size": 7.1}, "PBEsol against r²SCAN": {"on_each_member's_sign": {"agree": 2, "disagree": 0, "too_close_to_tell": 1}, "on_each_pair's_order": {"agree": 2, "disagree": 0, "too_close_to_tell": 1}, "mean_difference": 0.0133, "mean_absolute_difference_as_percent_of_the_mean_size": 2.1, "mean_absolute_difference_in_changes_between_members_as_percent_of_their_mean_size": 3.6}}}]}